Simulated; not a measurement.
{"formula": "Y2RuRhGe2", "space_group": "Pmc2_1", "property": "relaxed structure and formation energy", "method": {"name": "r²SCAN", "program": "dft", "known_error": "On alloys and other crystals with few anions or none in our tests, it missed measured formation enthalpies by 0.05 eV per atom and volumes by 1.5% on average. Its competing phases and elements may have used any of our builds. Put on one zero, their energies agreed within 0.13 meV per atom in nine of ten, but about one magnetic run in fifty ended in another state."}, "notes": ["A learned potential took the relaxation's first steps, and DFT finished it. No distortion of lower symmetry was looked for, except any that an order of spins or orbitals brings, so the crystal may be unstable against one.", "The hull is built from a list of measured and predicted phases of these elements, in the same method. Most of those were relaxed by a learned potential and then loosely by DFT, which in a few left the potential's cell as it was.", "In our tests the cohesive energies of 22 transition metals missed by 0.4 eV per atom on average, and a compound carries its elements' errors in proportion.", "The states at the Fermi level are averaged over about 0.1 eV.", "A label such as Y1 counts that element's sites, in the structure's order.", "The formation energy is relative to hcp Y (ferromagnetic in r²SCAN, unlike the real metal; the moments lower that metal by about 40 meV per Y atom), hcp Ru, fcc Rh and diamond Ge.", "Our list of phases has no other structure of this formula, so none was compared."], "structure": {"cell": {"a": 4.363, "b": 7.345, "c": 6.992}, "sites": [["Y", "2a", 0, 0.0571, 0], ["Y", "2b", 0.5, 0.4428, 0.0155], ["Ru", "2a", 0, 0.3135, 0.6623], ["Rh", "2b", 0.5, 0.185, 0.3543], ["Ge", "2a", 0, 0.3607, 0.3057], ["Ge", "2b", 0.5, 0.1482, 0.7147]], "relaxed_in": "r²SCAN", "before_relaxation": {"source": "a guess, made by putting other elements into another crystal's structure, and relaxing or resizing it with learned potentials", "space_group": "Pmc2_1", "cell": {"a": 4.319, "b": 7.45, "c": 6.975}, "sites": [["Y", "2a", 0, 0.0562, 0], ["Y", "2b", 0.5, 0.4448, 0.0055], ["Ru", "2a", 0, 0.3134, 0.6534], ["Rh", "2b", 0.5, 0.1847, 0.3441], ["Ge", "2a", 0, 0.3616, 0.2962], ["Ge", "2b", 0.5, 0.1489, 0.7088]]}}, "values": {"formation_energy_eV_per_atom": -0.919, "energy_above_hull_meV_per_atom": 11, "cohesive_energy_eV_per_atom": 5.54, "band_gap_eV": 0.0, "states_at_fermi_level_per_eV_per_atom": 0.47, "unenhanced_sommerfeld_coefficient_mJ_per_K2_per_mol_of_atoms": 1.11, "density_g_per_cm3": 7.81, "volume_Å3_per_atom": 18.67, "magnetic_order": "none", "dimensions_of_bonding": 3, "is_polar": true, "nearest_neighbours_Å": {"Ru–Ge": 2.52, "Rh–Ge": 2.53, "Y–Ru": 2.95, "Y–Rh": 2.96}, "neighbours": {"Y1": "2 Ru at 2.95 and 3.02 Å, 4 Rh (2 at 2.99 and 2 at 3.43 Å), 6 Ge at 3.03 to 3.36 Å and 4 Y (2 at 3.58 and 2 at 3.60 Å)", "Y2": "2 Rh at 2.96 and 3.03 Å, 6 Ge at 3.00 to 3.31 Å, 4 Ru (2 at 3.00 and 2 at 3.43 Å) and 4 Y (2 at 3.58 and 2 at 3.60 Å)", "Ru": "4 Ge (3 at 2.52 and 1 at 2.59 Å), 6 Y (4 at 2.95 to 3.02 and 2 at 3.43 Å) and 2 Rh at 3.21 Å", "Rh": "4 Ge (1 at 2.53, 2 at 2.56 and 1 at 2.63 Å), 6 Y (4 at 2.96 to 3.03 and 2 at 3.43 Å) and 2 Ru at 3.21 Å", "Ge1": "2 Ru at 2.52 and 2.59 Å, 2 Rh at 2.56 Å and 6 Y at 3.00 to 3.36 Å", "Ge2": "2 Ru at 2.52 Å, 2 Rh at 2.53 and 2.63 Å and 6 Y at 3.02 to 3.31 Å"}, "shortest_distances_of_other_pairs_Å": {"Ge–Ge": 3.92}, "lowest_mixture_of_other_formulas": [{"formula": "YRhGe", "space_group": "Pnma", "share_of_atoms": 0.5, "formation_energy_eV_per_atom": -1.051, "structure_is_from": "the Materials Project"}, {"formula": "YRuGe", "space_group": "I4/mmm", "share_of_atoms": 0.5, "formation_energy_eV_per_atom": -0.809, "structure_is_from": "OQMD"}], "energy_above_that_mixture_meV_per_atom": 11}, "notes_on_the_results": {"notes": ["The relaxed crystal is itself among the listed phases, one built by analogy with a form of Ce₂RhIrGe₂.", "No lower state came from starting with parallel or opposed spins."]}, "run_times": {"relaxation_and_ground_state": ["The learned potential PET-MAD, first guess at the structure, which DFT may not use (12 atoms): 17 s on 4 vCPUs (AMD EPYC).", "r²SCAN single point, 6 runs (12 atoms): from 18 s (160 k-points, light settings) to 39 s (144 k-points, spin-polarised, light settings) on 4 vCPUs (AMD EPYC), summing to 2.8 min.", "r²SCAN single point, 6 runs: from 13 s (12 atoms, 400 k-points) to 32 s (24 atoms, 80 k-points, spin-polarised, light settings) on 16 vCPUs (AMD EPYC), summing to 2.4 min.", "r²SCAN relaxation (12 atoms, 168 k-points, 6 steps): 18 s on 16 vCPUs (AMD EPYC).", "r²SCAN single point with band energies (12 atoms, 192 k-points, bands at 198 k-points): 21 s on 16 vCPUs (AMD EPYC).", "Together these used 61 vCPU-minutes."]}}